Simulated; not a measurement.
{"formula": "Ga2S3", "space_group": "Cc", "property": "the electronic and static permittivities, Born charges and optical vibrations at Γ", "method": {"name": "the dielectric response, starting from the crystal as relaxed in r²SCAN+D3", "program": "our DFT code", "run_in": "r²SCAN+D3", "as_run": ["Our DFT code calculated the response to a field and the vibrations at Γ by perturbation theory in r²SCAN+D3, for the relaxed crystal. The k-mesh may be coarse for the vibrations. It wasn't refined further, since a small error in their forces would change the static permittivity by under 4%."], "by_quantity": ["birefringence: r²SCAN+D3, of the electrons alone, at long wavelengths; in size", "refractive index: r²SCAN+D3, of the electrons alone, at long wavelengths"], "in_general": "Perturbation theory gives the electronic permittivity and, except in most magnets, the Born charges. Where it can't take the ground state's functional, another stands in. Harmonic vibrations give the ions' part. Against measurements, r²SCAN's electronic permittivity was typically 5% off (HSE06's 2%), at worst 31% high or 66% low, and the top frequency 3%. Across 120 crystals, r²SCAN's static permittivity was typically 4% off below 20, and 21% above. Our DFT code gives the electrons' response and force constants. A repeat uses VASP. Our own scripts take slopes where runs give only forces or Berry phases, impose symmetry and sum rules, find the modes, and apply Gonze and Lee's formulas."}, "caution": "Some of these results are doubtful; see the notes after them.", "values": {"electronic_permittivity": 5.56, "static_permittivity": 9.4, "refractive_index": 2.357, "birefringence": 0.052, "lowest_optical_vibration_at_Γ_in_cm⁻¹": 74, "highest_vibration_at_Γ_without_the_longitudinal_shift_in_cm⁻¹": 408, "highest_vibration_at_Γ_with_the_longitudinal_shift_in_cm⁻¹": 436}, "structure": {"cell": {"a": 11.129, "b": 6.398, "c": 7.022, "beta": 121.06}, "sites": [["Ga", "4a", 0, 0.0675, 0], ["Ga", "4a", 0.1588, 0.4026, 0.4908], ["S", "4a", 0.0273, 0.4156, 0.1075], ["S", "4a", 0.2047, 0.0864, 0.6333], ["S", "4a", 0.3627, 0.4081, 0.1158]], "relaxed_in": "r²SCAN+D3", "starting_structure": "a measured one from the Crystallography Open Database"}, "notes_on_the_results": {"notes": ["Our DFT code calculated the response to a field and the vibrations at Γ by perturbation theory in r²SCAN+D3, for the relaxed crystal. The k-mesh may be coarse for the vibrations. It wasn't refined further, since a small error in their forces would change the static permittivity by under 4%.", "Electronic permittivity ε∞, with the ions held: 5.54 along b, and from 5.44 to 5.68 in the plane of a and c, with a mean of 5.56. Well below the gap and above the vibrations, the mean gives a refractive index of 2.357, and the birefringence is 0.052.", "Born charges in e, as means over directions: Ga1 +2.65 (principal values +2.43, +2.52 and +3.01), Ga2 +2.64 (principal values +2.31, +2.59 and +3.01), S1 −1.85 (principal values −2.44, −2.25 and −0.88), S2 −1.61 (principal values −2.48, −1.30 and −1.05), S3 −1.83 (principal values −2.35, −2.27 and −0.86).", "Static permittivity, with the ions free and the cell held: 8.46 along b, and from 7.79 to 11.8 in the plane of a and c, with a mean of 9.36. Of the 3.80 that the ions add to the mean, 0.91 comes from the vibration at 90 cm⁻¹ (kinetic energy 71% S and 29% Ga), 0.67 from that at 308 cm⁻¹ (72% S and 28% Ga) and 0.32 from that at 324 cm⁻¹ (80% S and 20% Ga). The lowest vibration that adds 0.1 or more is at 74 cm⁻¹ (59% Ga and 41% S), and adds 0.16. The polar vibrations' mean frequency, weighted by what each adds and taken over inverse squares, is 138 cm⁻¹.", "Optical vibrations at Γ, without the longitudinal shift, run from 74 to 408 cm⁻¹, and number 27. The lowest one's kinetic energy is 59% Ga and 41% S, and the highest one's 79% S and 21% Ga. With the field that a long polar wave brings, the highest frequency in any direction is 436 cm⁻¹, and that vibration's kinetic energy is 72% S and 28% Ga."]}, "run_times": {"this_calculation": ["Our DFT code, r²SCAN+D3 DFPT Γ-point phonons, permittivity and Born charges with their ground state (10 atoms, 72 k-points, further k-points of its own for the field's response): 31 s on 16 vCPUs (AMD EPYC)."]}}